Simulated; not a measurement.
{"formula": "Ba2MgAsP", "space_group": "Cmc2_1", "property": "spin–orbit splittings at the band edges", "method": {"name": "r²SCAN with spin–orbit coupling", "program": "dft", "known_error": "In our tests on 11 semiconductors with no atom heavier than tellurium, r²SCAN's split-off energies were typically 5% under the measured ones (in Carrier and Wei, arXiv:cond-mat/0403409), while its gaps are usually too narrow, and its spin splittings have had only one test against measurement (Sakano et al., arXiv:1205.3005)."}, "notes": ["The bands, and so the gap, were made self-consistent with spin–orbit coupling, with no atom moved.", "Coordinates of k are in the reciprocal axes of the conventional cell."], "caution": "The crystal's structure or ground state is in some doubt; see the notes after the results.", "structure": {"cell": {"a": 4.509, "b": 17.039, "c": 8.137}, "sites": [["Ba", "4a", 0, 0.0446, 0], ["Ba", "4a", 0, 0.2064, 0.3359], ["Mg", "4a", 0, 0.4058, 0.1432], ["As", "4a", 0, 0.4427, 0.8047], ["P", "4a", 0, 0.1666, 0.7128]], "relaxed_in": "r²SCAN+rVV10", "starting_structure": "a calculated one from the Open Quantum Materials Database"}, "values": {"r²SCAN_gap_without_the_coupling_eV": 1.12, "r²SCAN_gap_with_the_coupling_eV": 1.1, "valence_top_at": "Γ", "conduction_bottom_at": "zone-boundary point k = (0, 1, 0)", "valence_spin_splitting_meV": 0, "valence_spin_splitting_coefficient_α_eV_Å": 0.24, "conduction_spin_splitting_meV": 0, "conduction_spin_splitting_coefficient_α_eV_Å": "under 0.05"}, "ground_state": {"method": "r²SCAN+rVV10", "program": "dft", "energy_above_hull_meV_per_atom": 1, "magnetic_order": "none"}, "notes_on_the_results": {"notes": ["Without the coupling, neither edge is a threefold level that lies clear of the other bands, so no split-off energy is given.", "Spins at the valence edge: the band's two branches lie within 1 meV of each other. Near Γ they part by 2αk, with a linear coefficient α of 0.24 eV Å along [1 0 0] and next to nothing across it. The spins keep mostly to one axis, along [0 1 0]. Their component along it makes up 100% of their squared length, with each direction of k weighted by its splitting squared. Rashba's pattern makes up 43% of the spins' squared length, with the same weights.", "Spins at the conduction edge: the band's two branches lie within 1 meV of each other. Near the zone-boundary point k = (0, 1, 0) they have no splitting that is linear in k, or one with a coefficient under 0.05 eV Å. The fit gives about 0.045, which is too small to be resolved here.", "The remaining notes are on the crystal's structure and ground state.", "At its size, the gap in r²SCAN+rVV10 is typically 20 to 40% too narrow, by our tests, and can be under half the real one."]}, "run_times": {"this_property": ["r²SCAN single point, 2 runs (10 atoms): 10 s (45 k-points) and 25 s (144 k-points) on 4 vCPUs (AMD EPYC).", "r²SCAN single point with band energies, 2 runs (10 atoms, 45 k-points): 18 s (bands at 17 k-points) and 28 s (bands at 62 k-points) on 4 vCPUs (AMD EPYC).", "r²SCAN+SOC single point with band energies (10 atoms, 45 k-points, with a search for the band edges over many further k-points): 41 s on 16 vCPUs (AMD EPYC).", "Together these used 16 vCPU-minutes."]}}